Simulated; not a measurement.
{"formula": "Hf2Zr4C3P3", "space_group": "C2/c", "property": "electric field gradients and quadrupole couplings", "method": {"name": "r²SCAN", "program": "dft", "known_error": "In our tests on 74 crystals, 83 quadrupole couplings of various elements lay typically 10% from the measured ones, and within 25% four times in five, though small ones can be far off."}, "notes": ["The gradients are for atoms at rest. Vzz is the tensor's principal value of largest size. A coupling is the size of eQVzz/h, for the isotope's tabulated quadrupole moment Q (Stone, IAEA, INDC(NDS)-0833, 2021). A site's number counts its element's sites in the structure's order.", "Spin–orbit coupling is left out, which can move the gradients at and beside Hf. In our tests it moved some heavy elements' by next to nothing, and Bi's in Bi₂Se₃ by over half."], "values": {"sites": {"Hf": {"Vzz_1e21_V_per_m2": -4.12, "asymmetry": 0.26, "Vzz_axis": "at 54° to its shortest bond (to C)", "isotope": "177Hf", "quadrupole_coupling_size_MHz": 335, "highest_NQR_line_MHz": 71.4}, "Zr1": {"Vzz_1e21_V_per_m2": -2.2, "asymmetry": 0.2, "isotope": "91Zr", "quadrupole_coupling_size_MHz": 9.34, "highest_NQR_line_MHz": 2.78}, "Zr2": {"Vzz_1e21_V_per_m2": -2.19, "asymmetry": 0.17, "isotope": "91Zr", "quadrupole_coupling_size_MHz": 9.34, "highest_NQR_line_MHz": 2.79}, "C1": {"Vzz_1e21_V_per_m2": 0.25, "asymmetry": 0.18}, "C2": {"Vzz_1e21_V_per_m2": 0.25, "asymmetry": 0.06}, "P1": {"Vzz_1e21_V_per_m2": -0.56, "asymmetry": 0.54}, "P2": {"Vzz_1e21_V_per_m2": -0.61, "asymmetry": 0.47}}}, "structure": {"cell": {"a": 10.352, "b": 5.978, "c": 12.592, "beta": 105.9}, "sites": [["Hf", "8f", 0.049, 0.0835, 0.8963], ["Zr", "8f", 0.1184, 0.417, 0.1052], ["Zr", "8f", 0.2147, 0.4163, 0.3948], ["C", "4c", 0.25, 0.25, 0], ["C", "8f", 0.0819, 0.2457, 0.5], ["P", "4e", 0, 0.587, 0.25], ["P", "8f", 0.1647, 0.0813, 0.2498]], "relaxed_in": "r²SCAN", "starting_structure": "a calculated one from the Open Quantum Materials Database"}, "ground_state": {"method": "r²SCAN", "program": "dft", "energy_above_hull_meV_per_atom": 68, "magnetic_order": "none"}, "notes_on_the_results": {"notes": ["At Zr1, Zr2, C1, C2, P1 and P2, a coarser mesh of k-points may change the gradient by up to a quarter, or by 0.04 × 10²¹ V/m² where it is small."]}, "run_times": {"this_property": ["r²SCAN single point with electric field gradients, 2 runs (24 atoms): 43 s (300 k-points) and 78 s (540 k-points) on 16 vCPUs (Intel Xeon)."]}}